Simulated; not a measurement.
{"formula": "V6PtSb", "space_group": "Pm-3", "property": "Bader charges", "method": {"name": "r²SCAN, with Bader's analysis of the density", "program": "our DFT code", "known_error": "In our tests on over 100 crystals, our DFT code's and VASP's mean charges of an element differed by 0.01 e in the median, and by about 0.3 e at most, in perchlorates, where our DFT code's match a calculation with all the electrons."}, "notes": ["A Bader charge is not an oxidation state: in a salt it's usually smaller, and in an alloy it also counts how the atoms share the space.", "Our own script averages the atoms' charges, and gives any maximum of the density on a bond between two like atoms of a non-metal or metalloid to those atoms.", "Electrons between the atoms, as in an electride, count as an atom's unless the density has a maximum there.", "The values leave out spin–orbit coupling.", "The remaining notes are on the crystal's structure and ground state.", "r²SCAN can give a metal moments that are too large, or that the real one lacks, and can choose the wrong order."], "caution": "The crystal's structure or ground state is in some doubt; see the notes after the results.", "structure": {"cell": {"a": 4.865}, "sites": [["V", "6f", 0.2436, 0, 0.5], ["Pt", "1a", 0, 0, 0], ["Sb", "1b", 0.5, 0.5, 0.5]], "relaxed_in": "r²SCAN", "starting_structure": "a calculated one from the Open Quantum Materials Database"}, "values": {"mean_charges_e": {"V": 0.61, "Pt": -2.26, "Sb": -1.42}, "mean_basin_volumes_Å3": {"V": 11.6, "Pt": 22.9, "Sb": 22.6}}, "ground_state": {"method": "r²SCAN", "program": "our DFT code", "energy_above_hull_meV_per_atom": 63, "magnetic_order": "antiferromagnetic"}, "notes_on_the_results": {"notes": ["The remaining notes are on the crystal's structure and ground state.", "In its magnetic order, a distortion strains the crystal by up to 0.4% and shifts atoms by up to 0.01 Å, which is averaged out in the structure that is given."]}, "run_times": {"this_property": ["Our DFT code, r²SCAN single point with Bader charges (16 atoms, 432 k-points, spin-polarised): 3.8 min on 16 vCPUs (AMD EPYC)."]}}